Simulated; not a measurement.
{"material": "amorphous Be₀.₇Nb₀.₃O₁.₄₅ on Si", "family": "amorphous insulators on silicon, germanium and other cubic channels", "design": {"channel": "Si", "host": "Be", "guest": "Nb", "share": 0.3, "nitrogen": 0}, "what": "one periodic stack of amorphous Be₀.₇Nb₀.₃O₁.₄₅ and Si(001), with two interfaces", "formula": "Be37Nb16O93Si88", "method": "A stack is periodic, with two abrupt interfaces on Si(001), and has no native oxide, interlayer, hydrogen or fixed charge. The insulator has just enough extra anions to take the electrons of the faces' cut bonds. The insulator was melted and quenched between the faces by the learned potential PET-MAD, with every mass set to 25 u, under restraints that keep the channel whole, its back bonds free of anions, the anions apart and the film unpolarised. Then r²SCAN relaxed it for up to about eight steps at one k-point, with the channel's inner planes held, and lined up the two sides by the potentials at their atoms. The insulator's edges are medians over 6 cells of the glass alone, which PET-MAD quenched and r²SCAN relaxed. They are from PBE0 with 1/ε∞ of exact exchange, in one snapshot of PET-MAD's zero-point and 300 K vibrations. The channel's edges are HSE06's at r²SCAN's lattice, with the valence edge raised as spin–orbit coupling raises r²SCAN's. The code is our DFT code, but for the channel's lattice and spin–orbit shift and the glass's ε∞, which are VASP's.", "check_against_measurements": {"summary": "This method failed its check, against internal photoemission from one group on 12 channels and photoemission from seven groups on silicon. Between channels, a change in the insulator's conduction edge over the channel's valence edge was 0.68 eV off (root mean square), where 0.5 was allowed and predicting no change gives 0.70. A change of insulator was 0.69 eV off for electrons, against 0.64, and 0.87 for holes, against 0.92. Without silica, both were about twice as far off as predicting no change. Against internal photoemission, the conduction edges of insulators other than silica lay 0.5 eV too low on silicon, on average, and 0.5 eV too high on germanium. Barriers for holes were 0.7 eV too high on average, and Al₂O₃'s and HfO₂'s on silicon 0.9 to 2.3 eV too high. Nine of the alloy channels weren't compared, SiGe among them. The channel's gap, which the barrier for electrons subtracts, is unchecked, as are the density, the permittivity and the bonds.", "properties": {}}, "caveats": ["The potential feels no long-range field, and it sets where the ions near the interface end up, and so the interface's dipole. Melting eight pairs again in r²SCAN moved their mean barriers by up to 0.7 eV, and the standard errors leave that out.", "A stack has a gap if r²SCAN gives it over 0.3 eV at its one k-point. The others are averaged in, and the mean is unsound if they are the majority.", "By our own rule, a cell is partly crystallised if its cations' strongest Bragg peak is over half a perfect crystal's. Glassy ones have 0.15 to 0.4 of it, and some lie between.", "The hybrid's gaps of these glasses can miss those of real films by about 2 eV either way. Silica's is 9.9 eV against a measured 8.9 (Afanas'ev and Stesmans, 2000)."], "this_stack": {"electron_barrier_ev": null, "hole_barrier_ev": null, "r2scan_gap_at_one_k_point_ev": 0.055}, "mean_of_all_stacks": {"electron_barrier_ev": null, "hole_barrier_ev": null, "percent_with_a_gap": 20.0}, "partly_crystallised": false, "strongest_bragg_peak_of_the_cations": 0.226, "mean_atom_of_the_channel_faces": {"bonds_to_insulator_anions": 1.938, "bonds_to_insulator_cations": 0.0, "bonds_along_the_face": 0.0, "share_with_under_four_bonds": 0.062}, "largest_force_left_ev_angstrom": 0.364, "quench_ps": 14.7, "structure_from_learned_potential": {"lattice_angstrom": [[10.88, 0.0, 0.0], [0.0, 10.88, 0.0], [0.0, 0.0, 31.085]], "sites_fractional": [["Si", 0.9664, 0.9627, 0.4407], ["Si", 0.2549, 0.2823, 0.4438], ["Si", 0.9943, 0.4775, 0.4377], ["Si", 0.2572, 0.7707, 0.4438], ["Si", 0.4606, 0.9623, 0.4244], ["Si", 0.7733, 0.2796, 0.4395], ["Si", 0.4876, 0.4634, 0.4363], ["Si", 0.7567, 0.7548, 0.4462], ["Si", 0.1249, 0.3717, 0.3912], ["Si", 0.3594, 0.1311, 0.3979], ["Si", 0.118, 0.8695, 0.3957], ["Si", 0.3721, 0.6224, 0.4004], ["Si", 0.6286, 0.3685, 0.3903], ["Si", 0.8701, 0.1191, 0.3986], ["Si", 0.6283, 0.8641, 0.395], ["Si", 0.8734, 0.6232, 0.3982], ["Si", 0.9961, 0.2418, 0.3513], ["Si", 0.2431, 0.9973, 0.3518], ["Si", 0.997, 0.7449, 0.3512], ["Si", 0.2519, 0.5029, 0.3511], ["Si", 0.4961, 0.2435, 0.3506], ["Si", 0.7467, 0.0006, 0.3516], ["Si", 0.4944, 0.7431, 0.352], ["Si", 0.7511, 0.5028, 0.3503], ["Si", 0.125, 0.125, 0.3062], ["Si", 0.375, 0.375, 0.3062], ["Si", 0.125, 0.625, 0.3062], ["Si", 0.375, 0.875, 0.3062], ["Si", 0.625, 0.125, 0.3062], ["Si", 0.875, 0.375, 0.3062], ["Si", 0.625, 0.625, 0.3062], ["Si", 0.875, 0.875, 0.3062], ["Si", 0.0, 0.0, 0.2625], ["Si", 0.25, 0.25, 0.2625], ["Si", 0.0, 0.5, 0.2625], ["Si", 0.25, 0.75, 0.2625], ["Si", 0.5, 0.0, 0.2625], ["Si", 0.75, 0.25, 0.2625], ["Si", 0.5, 0.5, 0.2625], ["Si", 0.75, 0.75, 0.2625], ["Si", 0.125, 0.375, 0.2187], ["Si", 0.375, 0.125, 0.2187], ["Si", 0.125, 0.875, 0.2187], ["Si", 0.375, 0.625, 0.2187], ["Si", 0.625, 0.375, 0.2187], ["Si", 0.875, 0.125, 0.2187], ["Si", 0.625, 0.875, 0.2187], ["Si", 0.875, 0.625, 0.2187], ["Si", 0.0, 0.25, 0.175], ["Si", 0.25, 0.0, 0.175], ["Si", 0.0, 0.75, 0.175], ["Si", 0.25, 0.5, 0.175], ["Si", 0.5, 0.25, 0.175], ["Si", 0.75, 0.0, 0.175], ["Si", 0.5, 0.75, 0.175], ["Si", 0.75, 0.5, 0.175], ["Si", 0.125, 0.125, 0.1312], ["Si", 0.375, 0.375, 0.1312], ["Si", 0.125, 0.625, 0.1312], ["Si", 0.375, 0.875, 0.1312], ["Si", 0.625, 0.125, 0.1312], ["Si", 0.875, 0.375, 0.1312], ["Si", 0.625, 0.625, 0.1312], ["Si", 0.875, 0.875, 0.1312], ["Si", 0.0106, 0.9934, 0.086], ["Si", 0.2457, 0.2509, 0.0885], ["Si", 0.0064, 0.4968, 0.0886], ["Si", 0.2496, 0.7505, 0.0852], ["Si", 0.5046, 0.9997, 0.088], ["Si", 0.7482, 0.2483, 0.0875], ["Si", 0.5052, 0.5003, 0.0869], ["Si", 0.7487, 0.7501, 0.0874], ["Si", 0.1297, 0.3774, 0.0428], ["Si", 0.3746, 0.1264, 0.048], ["Si", 0.1315, 0.8703, 0.035], ["Si", 0.3846, 0.6298, 0.0437], ["Si", 0.6267, 0.3732, 0.0415], ["Si", 0.8836, 0.126, 0.0475], ["Si", 0.6298, 0.8792, 0.0423], ["Si", 0.8807, 0.6218, 0.0475], ["Si", 0.9868, 0.2624, 0.0015], ["Si", 0.2913, 0.9866, 0.9975], ["Si", 0.975, 0.7511, 0.9964], ["Si", 0.2732, 0.4925, 0.0009], ["Si", 0.4685, 0.2721, 0.003], ["Si", 0.7896, 0.9795, 0.0037], ["Si", 0.4918, 0.7703, 0.998], ["Si", 0.7852, 0.4756, 0.0041], ["Be", 0.0637, 0.5069, 0.8518], ["O", 0.0585, 0.3568, 0.8338], ["O", 0.0476, 0.09, 0.802], ["O", 0.917, 0.7753, 0.6286], ["Nb", 0.9551, 0.2376, 0.8056], ["Be", 0.645, 0.5701, 0.6536], ["O", 0.6573, 0.1608, 0.8842], ["O", 0.8118, 0.3966, 0.8979], ["Be", 0.1517, 0.6176, 0.5116], ["O", 0.8867, 0.3727, 0.9873], ["Be", 0.6083, 0.3333, 0.6257], ["O", 0.9116, 0.159, 0.8688], ["Be", 0.8299, 0.8875, 0.8256], ["O", 0.9732, 0.1385, 0.6311], ["O", 0.8933, 0.4781, 0.6015], ["O", 0.0557, 0.4967, 0.9043], ["O", 0.2385, 0.2356, 0.7792], ["O", 0.9898, 0.8569, 0.8321], ["O", 0.7235, 0.4893, 0.5341], ["O", 0.6987, 0.2243, 0.6192], ["Be", 0.8771, 0.8648, 0.5916], ["Nb", 0.8267, 0.1863, 0.6552], ["Be", 0.2187, 0.1701, 0.6594], ["Be", 0.6607, 0.6437, 0.9351], ["Nb", 0.9055, 0.7048, 0.681], ["O", 0.6087, 0.6142, 0.7669], ["O", 0.0388, 0.181, 0.9633], ["O", 0.3694, 0.8762, 0.4524], ["O", 0.083, 0.7368, 0.6981], ["O", 0.3917, 0.5137, 0.605], ["O", 0.7699, 0.0519, 0.9582], ["O", 0.9691, 0.2639, 0.7481], ["O", 0.5907, 0.689, 0.6258], ["O", 0.529, 0.3887, 0.8893], ["O", 0.2639, 0.5237, 0.5245], ["Be", 0.0199, 0.0046, 0.5306], ["O", 0.3914, 0.8784, 0.9847], ["O", 0.0058, 0.683, 0.7728], ["Be", 0.1692, 0.3071, 0.8651], ["O", 0.1847, 0.5501, 0.8282], ["Nb", 0.2848, 0.9114, 0.6145], ["O", 0.7945, 0.7518, 0.8127], ["O", 0.8231, 0.8121, 0.7145], ["O", 0.9763, 0.8886, 0.5578], ["O", 0.5781, 0.8653, 0.7698], ["O", 0.3611, 0.4001, 0.7273], ["Be", 0.0723, 0.7816, 0.7453], ["O", 0.5596, 0.7102, 0.9573], ["O", 0.0687, 0.125, 0.5523], ["O", 0.5376, 0.2463, 0.8247], ["O", 0.3498, 0.9875, 0.7693], ["Be", 0.2744, 0.1198, 0.872], ["O", 0.4055, 0.1672, 0.8851], ["O", 0.5074, 0.6061, 0.5467], ["O", 0.2379, 0.5632, 0.6773], ["O", 0.1919, 0.7379, 0.4877], ["O", 0.7016, 0.2706, 0.4845], ["Be", 0.4261, 0.3061, 0.8616], ["O", 0.7424, 0.9112, 0.5996], ["O", 0.8598, 0.8626, 0.4552], ["Nb", 0.6025, 0.8602, 0.6269], ["O", 0.8391, 0.9698, 0.7831], ["Be", 0.2083, 0.7009, 0.6766], ["O", 0.8759, 0.4673, 0.763], ["O", 0.8884, 0.3749, 0.4497], ["O", 0.5279, 0.5368, 0.6862], ["Nb", 0.1334, 0.8817, 0.8689], ["O", 0.028, 0.0164, 0.4827], ["Be", 0.1262, 0.5101, 0.7014], ["Be", 0.9381, 0.7092, 0.8156], ["Be", 0.3757, 0.5502, 0.5508], ["O", 0.8445, 0.3433, 0.6799], ["O", 0.4554, 0.9264, 0.6017], ["Be", 0.9183, 0.3865, 0.7218], ["O", 0.8748, 0.8615, 0.989], ["O", 0.7914, 0.0687, 0.6962], ["O", 0.1678, 0.1921, 0.891], ["Be", 0.5261, 0.1251, 0.8574], ["Nb", 0.7029, 0.9641, 0.7388], ["O", 0.1737, 0.7186, 0.8898], ["Be", 0.7637, 0.4781, 0.5802], ["Nb", 0.7999, 0.0692, 0.8982], ["O", 0.2174, 0.5706, 0.9624], ["O", 0.7266, 0.6401, 0.8892], ["O", 0.0809, 0.5147, 0.4778], ["O", 0.6868, 0.7021, 0.4866], ["Nb", 0.8856, 0.5525, 0.9078], ["O", 0.2336, 0.3084, 0.6507], ["O", 0.5237, 0.7355, 0.8424], ["O", 0.4092, 0.5056, 0.7939], ["Nb", 0.2047, 0.0729, 0.7596], ["Be", 0.1255, 0.116, 0.9314], ["Be", 0.672, 0.3997, 0.5014], ["O", 0.6092, 0.9112, 0.6829], ["O", 0.0709, 0.3814, 0.5483], ["Be", 0.6204, 0.5926, 0.5131], ["Be", 0.9975, 0.5447, 0.763], ["Be", 0.1267, 0.6138, 0.9284], ["O", 0.7765, 0.2711, 0.8082], ["O", 0.7801, 0.9262, 0.8705], ["Be", 0.2397, 0.6686, 0.8451], ["O", 0.5088, 0.9887, 0.845], ["O", 0.296, 0.3518, 0.8479], ["Be", 0.7577, 0.4105, 0.7825], ["Be", 0.3951, 0.1425, 0.9349], ["O", 0.0558, 0.6329, 0.5529], ["O", 0.9893, 0.5106, 0.6883], ["O", 0.0953, 0.9173, 0.7575], ["O", 0.1985, 0.8273, 0.5761], ["Nb", 0.4406, 0.8796, 0.8088], ["O", 0.2504, 0.9961, 0.8505], ["Nb", 0.3579, 0.4229, 0.6557], ["O", 0.6923, 0.4746, 0.8252], ["O", 0.571, 0.4848, 0.4787], ["O", 0.378, 0.3662, 0.4495], ["Be", 0.0941, 0.2509, 0.5316], ["O", 0.294, 0.7801, 0.8223], ["O", 0.6424, 0.4704, 0.6127], ["O", 0.7813, 0.5814, 0.6704], ["O", 0.1271, 0.4772, 0.7511], ["O", 0.21, 0.1078, 0.7034], ["O", 0.6343, 0.1039, 0.7597], ["O", 0.4878, 0.3152, 0.6502], ["O", 0.7562, 0.556, 0.9598], ["Be", 0.5338, 0.5713, 0.5935], ["Be", 0.6274, 0.2304, 0.7827], ["O", 0.9416, 0.5982, 0.8496], ["Nb", 0.6705, 0.3398, 0.8658], ["O", 0.499, 0.1887, 0.962], ["Be", 0.8804, 0.4726, 0.6523], ["Be", 0.9869, 0.9607, 0.7875], ["Be", 0.1649, 0.4253, 0.5119], ["O", 0.2057, 0.0709, 0.6219], ["Nb", 0.6584, 0.6549, 0.8242], ["Be", 0.0057, 0.4993, 0.5678], ["Nb", 0.2617, 0.4175, 0.7879], ["Be", 0.0772, 0.1129, 0.6], ["O", 0.0757, 0.9698, 0.9134], ["O", 0.6365, 0.3581, 0.7539], ["O", 0.2739, 0.071, 0.9529], ["O", 0.2844, 0.8129, 0.6616], ["O", 0.9874, 0.6736, 0.9495], ["O", 0.3711, 0.3813, 0.9883], ["Be", 0.066, 0.7717, 0.5597], ["O", 0.1884, 0.2797, 0.4909], ["Nb", 0.5179, 0.4803, 0.7422]]}, "structure_after_r2scan": {"lattice_angstrom": [[10.88, 0.0, 0.0], [0.0, 10.88, 0.0], [0.0, 0.0, 31.085]], "sites_fractional": [["Si", 0.9672, 0.9657, 0.4375], ["Si", 0.2543, 0.2875, 0.4418], ["Si", 0.993, 0.4819, 0.4358], ["Si", 0.2554, 0.7732, 0.4415], ["Si", 0.4591, 0.9641, 0.4227], ["Si", 0.773, 0.2837, 0.4383], ["Si", 0.4864, 0.4673, 0.4346], ["Si", 0.7562, 0.76, 0.4438], ["Si", 0.1239, 0.3753, 0.3901], ["Si", 0.3589, 0.1343, 0.3974], ["Si", 0.1176, 0.8707, 0.3936], ["Si", 0.3711, 0.6246, 0.3995], ["Si", 0.6281, 0.3713, 0.3895], ["Si", 0.8688, 0.1225, 0.3977], ["Si", 0.6276, 0.8675, 0.3935], ["Si", 0.8714, 0.6261, 0.3977], ["Si", 0.9963, 0.2432, 0.3508], ["Si", 0.2443, 0.9981, 0.351], ["Si", 0.996, 0.7444, 0.3504], ["Si", 0.2525, 0.5037, 0.3504], ["Si", 0.4967, 0.2447, 0.3502], ["Si", 0.7476, 0.0021, 0.3507], ["Si", 0.4941, 0.7437, 0.3513], ["Si", 0.7519, 0.5037, 0.3499], ["Si", 0.125, 0.125, 0.3062], ["Si", 0.375, 0.375, 0.3062], ["Si", 0.125, 0.625, 0.3062], ["Si", 0.375, 0.875, 0.3062], ["Si", 0.625, 0.125, 0.3062], ["Si", 0.875, 0.375, 0.3062], ["Si", 0.625, 0.625, 0.3062], ["Si", 0.875, 0.875, 0.3062], ["Si", 0.0, 0.0, 0.2625], ["Si", 0.25, 0.25, 0.2625], ["Si", 0.0, 0.5, 0.2625], ["Si", 0.25, 0.75, 0.2625], ["Si", 0.5, 0.0, 0.2625], ["Si", 0.75, 0.25, 0.2625], ["Si", 0.5, 0.5, 0.2625], ["Si", 0.75, 0.75, 0.2625], ["Si", 0.125, 0.375, 0.2187], ["Si", 0.375, 0.125, 0.2187], ["Si", 0.125, 0.875, 0.2187], ["Si", 0.375, 0.625, 0.2187], ["Si", 0.625, 0.375, 0.2187], ["Si", 0.875, 0.125, 0.2187], ["Si", 0.625, 0.875, 0.2187], ["Si", 0.875, 0.625, 0.2187], ["Si", 0.0, 0.25, 0.175], ["Si", 0.25, 0.0, 0.175], ["Si", 0.0, 0.75, 0.175], ["Si", 0.25, 0.5, 0.175], ["Si", 0.5, 0.25, 0.175], ["Si", 0.75, 0.0, 0.175], ["Si", 0.5, 0.75, 0.175], ["Si", 0.75, 0.5, 0.175], ["Si", 0.125, 0.125, 0.1312], ["Si", 0.375, 0.375, 0.1312], ["Si", 0.125, 0.625, 0.1312], ["Si", 0.375, 0.875, 0.1312], ["Si", 0.625, 0.125, 0.1312], ["Si", 0.875, 0.375, 0.1312], ["Si", 0.625, 0.625, 0.1312], ["Si", 0.875, 0.875, 0.1312], ["Si", 0.0081, 0.996, 0.0854], ["Si", 0.2465, 0.2494, 0.0884], ["Si", 0.0055, 0.4974, 0.0888], ["Si", 0.249, 0.7518, 0.0848], ["Si", 0.5035, 0.0003, 0.088], ["Si", 0.7484, 0.2483, 0.0868], ["Si", 0.5045, 0.5013, 0.0864], ["Si", 0.7476, 0.751, 0.0875], ["Si", 0.1285, 0.3765, 0.0435], ["Si", 0.3756, 0.1265, 0.0469], ["Si", 0.1307, 0.8749, 0.0344], ["Si", 0.3832, 0.6312, 0.0431], ["Si", 0.6268, 0.3743, 0.0405], ["Si", 0.8818, 0.1269, 0.0452], ["Si", 0.6276, 0.8793, 0.0421], ["Si", 0.8797, 0.6237, 0.0475], ["Si", 0.9861, 0.2679, 0.0006], ["Si", 0.2899, 0.9907, 0.9958], ["Si", 0.9736, 0.755, 0.9974], ["Si", 0.2743, 0.4874, 0.0027], ["Si", 0.4705, 0.2709, 0.0019], ["Si", 0.786, 0.9772, 0.0029], ["Si", 0.4877, 0.7743, 0.9976], ["Si", 0.7847, 0.4801, 0.0034], ["Be", 0.0588, 0.5286, 0.8491], ["O", 0.0492, 0.3694, 0.8332], ["O", 0.0425, 0.0969, 0.8062], ["O", 0.9101, 0.7958, 0.6239], ["Nb", 0.9447, 0.2435, 0.8115], ["Be", 0.6399, 0.5903, 0.6522], ["O", 0.6452, 0.1698, 0.8821], ["O", 0.8095, 0.4077, 0.8934], ["Be", 0.148, 0.6249, 0.5097], ["O", 0.8865, 0.3788, 0.9852], ["Be", 0.602, 0.3545, 0.6244], ["O", 0.898, 0.1634, 0.8684], ["Be", 0.8166, 0.9006, 0.8219], ["O", 0.9736, 0.1627, 0.6262], ["O", 0.8886, 0.4887, 0.6], ["O", 0.0502, 0.5063, 0.9009], ["O", 0.2252, 0.2538, 0.7764], ["O", 0.9697, 0.8717, 0.8275], ["O", 0.7203, 0.497, 0.5328], ["O", 0.7009, 0.2528, 0.6188], ["Be", 0.8692, 0.8778, 0.5852], ["Nb", 0.832, 0.212, 0.6527], ["Be", 0.2012, 0.1923, 0.6579], ["Be", 0.6573, 0.6506, 0.9354], ["Nb", 0.9037, 0.7292, 0.677], ["O", 0.5958, 0.6314, 0.7667], ["O", 0.0388, 0.1949, 0.9604], ["O", 0.3685, 0.8771, 0.45], ["O", 0.081, 0.7703, 0.6946], ["O", 0.3867, 0.532, 0.6031], ["O", 0.757, 0.0463, 0.9566], ["O", 0.9513, 0.2515, 0.752], ["O", 0.5824, 0.7071, 0.6233], ["O", 0.5157, 0.4038, 0.8862], ["O", 0.2608, 0.5312, 0.523], ["Be", 0.0202, 0.012, 0.5262], ["O", 0.3887, 0.8821, 0.9821], ["O", 0.9943, 0.6968, 0.7677], ["Be", 0.1624, 0.3186, 0.864], ["O", 0.1756, 0.5678, 0.8216], ["Nb", 0.2811, 0.9319, 0.6116], ["O", 0.7828, 0.7642, 0.808], ["O", 0.8189, 0.838, 0.7109], ["O", 0.9715, 0.8973, 0.5524], ["O", 0.5701, 0.8837, 0.7593], ["O", 0.3534, 0.4208, 0.724], ["Be", 0.0634, 0.8009, 0.7425], ["O", 0.5545, 0.7153, 0.9562], ["O", 0.0674, 0.1321, 0.5483], ["O", 0.5296, 0.2614, 0.822], ["O", 0.3422, 0.0133, 0.7591], ["Be", 0.2712, 0.1294, 0.8663], ["O", 0.3981, 0.1783, 0.882], ["O", 0.504, 0.6171, 0.544], ["O", 0.2373, 0.5904, 0.6751], ["O", 0.189, 0.7441, 0.4858], ["O", 0.7016, 0.2768, 0.4836], ["Be", 0.4152, 0.3196, 0.8593], ["O", 0.7335, 0.9224, 0.5907], ["O", 0.8605, 0.8669, 0.4527], ["Nb", 0.5967, 0.8782, 0.621], ["O", 0.8277, 0.9884, 0.7803], ["Be", 0.2065, 0.7282, 0.675], ["O", 0.8716, 0.4734, 0.7614], ["O", 0.8894, 0.3774, 0.4481], ["O", 0.5242, 0.551, 0.6844], ["Nb", 0.1146, 0.9189, 0.8625], ["O", 0.0335, 0.0209, 0.4785], ["Be", 0.1211, 0.5354, 0.6962], ["Be", 0.9283, 0.7229, 0.812], ["Be", 0.3723, 0.5615, 0.5492], ["O", 0.8639, 0.3636, 0.681], ["O", 0.4496, 0.944, 0.5956], ["Be", 0.9045, 0.3681, 0.7291], ["O", 0.8712, 0.8608, 0.9858], ["O", 0.7931, 0.0901, 0.6908], ["O", 0.1632, 0.1972, 0.8869], ["Be", 0.5173, 0.1381, 0.8535], ["Nb", 0.7004, 0.9846, 0.7331], ["O", 0.1804, 0.7663, 0.8702], ["Be", 0.7589, 0.4898, 0.5791], ["Nb", 0.7811, 0.0732, 0.8977], ["O", 0.2154, 0.5571, 0.9624], ["O", 0.7194, 0.6529, 0.8885], ["O", 0.0784, 0.521, 0.4761], ["O", 0.6855, 0.7086, 0.4845], ["Nb", 0.8761, 0.5609, 0.9056], ["O", 0.224, 0.3303, 0.6496], ["O", 0.521, 0.7646, 0.839], ["O", 0.4035, 0.5085, 0.7927], ["Nb", 0.1905, 0.0897, 0.7573], ["Be", 0.1265, 0.1255, 0.9303], ["Be", 0.6709, 0.4061, 0.5], ["O", 0.6092, 0.9381, 0.6753], ["O", 0.0672, 0.3886, 0.5467], ["Be", 0.6183, 0.5999, 0.5107], ["Be", 0.9891, 0.5567, 0.7581], ["Be", 0.1055, 0.589, 0.9373], ["O", 0.7663, 0.2861, 0.8086], ["O", 0.7616, 0.9361, 0.867], ["Be", 0.2356, 0.6961, 0.8292], ["O", 0.5005, 0.0095, 0.8349], ["O", 0.2854, 0.3647, 0.8451], ["Be", 0.75, 0.4265, 0.7832], ["Be", 0.3911, 0.1504, 0.9326], ["O", 0.0524, 0.6422, 0.5512], ["O", 0.9921, 0.5595, 0.6783], ["O", 0.0833, 0.936, 0.7561], ["O", 0.1911, 0.8449, 0.575], ["Nb", 0.4344, 0.8998, 0.7975], ["O", 0.2496, 0.0097, 0.8407], ["Nb", 0.3516, 0.4421, 0.6546], ["O", 0.6838, 0.4911, 0.8245], ["O", 0.5702, 0.4908, 0.4768], ["O", 0.3781, 0.37, 0.4485], ["Be", 0.0917, 0.2592, 0.5283], ["O", 0.3109, 0.7769, 0.7981], ["O", 0.6368, 0.49, 0.6111], ["O", 0.7769, 0.6035, 0.6677], ["O", 0.1147, 0.4877, 0.7443], ["O", 0.1778, 0.1318, 0.7015], ["O", 0.6324, 0.1253, 0.7542], ["O", 0.4791, 0.3325, 0.6466], ["O", 0.754, 0.5609, 0.9582], ["Be", 0.528, 0.5879, 0.5915], ["Be", 0.6215, 0.2463, 0.7806], ["O", 0.935, 0.6134, 0.8469], ["Nb", 0.6581, 0.3521, 0.8642], ["O", 0.4986, 0.1933, 0.9589], ["Be", 0.8826, 0.4975, 0.6516], ["Be", 0.9744, 0.9751, 0.7863], ["Be", 0.1618, 0.4332, 0.5101], ["O", 0.203, 0.0922, 0.6198], ["Nb", 0.6491, 0.6721, 0.8249], ["Be", 0.0021, 0.5078, 0.5662], ["Nb", 0.2513, 0.4314, 0.7841], ["Be", 0.077, 0.129, 0.596], ["O", 0.0677, 0.9835, 0.9129], ["O", 0.6333, 0.3758, 0.7524], ["O", 0.2716, 0.0777, 0.9511], ["O", 0.2865, 0.8378, 0.6594], ["O", 0.99, 0.6719, 0.9513], ["O", 0.3714, 0.3788, 0.9876], ["Be", 0.0616, 0.7819, 0.5572], ["O", 0.1865, 0.2878, 0.4891], ["Nb", 0.5133, 0.4976, 0.7413]]}, "definitions": "The barrier for holes is the channel's valence edge less the insulator's, and that for electrons is the insulator's conduction edge less the channel's. By our own rule, the glass's valence edge passes over one filled level for every 20 anions, which in oxides usually puts it 0.2 to 0.7 eV under the highest, and with nitrogen can put it further. Its conduction edge passes over up to as many empty levels that are spread over fewer than ten atoms.", "notes_on_the_results": {"why_null": "Most of this design's stacks have no gap, so charge can cross their interfaces and pin the line-up. The mean barriers are left null, as are those of each stack with no gap."}, "run_times": ["r²SCAN and HSE06 on the channel's crystal in our DFT code (8 atoms): 26 s on 16 vCPUs (Intel Xeon).", "melt, quench and vibrations of the glass with PET-MAD, 6 runs (130 atoms): 1,190 to 4,133 s each on 4 vCPUs (AMD EPYC, Intel Xeon).", "r²SCAN relaxation of the glass in our DFT code, 6 runs (130 atoms): 104 to 1,177 s each on 16 vCPUs (AMD EPYC, Intel Xeon).", "levels of the glass in our DFT code, once with HSE06 and twice with dielectric-dependent PBE0, 6 runs (130 atoms): 264 to 456 s each on 16 vCPUs (AMD EPYC, Intel Xeon).", "melt and quench of the insulator on the channel with PET-MAD, 10 runs (234 atoms): 614 to 2,981 s each on 16 vCPUs (AMD EPYC, Intel Xeon).", "r²SCAN relaxation of the stack in our DFT code, 10 runs (234 atoms): 98 to 318 s each on 16 vCPUs (AMD EPYC, Intel Xeon)."]}